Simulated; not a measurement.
{"formula": "CsCoAcF6", "space_group": "Imma", "property": "electric field gradients and quadrupole couplings", "method": {"name": "r²SCAN+U (U = 2.3 eV on Co)", "program": "dft", "known_error": "In our tests on 74 crystals, none a known magnet or with a U, 83 quadrupole couplings lay typically 10% from the measured ones, but small ones can be far off, and in four salts with nearly degenerate d orbitals Fe's Mössbauer splittings were mostly 1.6 to 3 times too large."}, "notes": ["The gradients are for atoms at rest. Vzz is the tensor's principal value of largest size. A coupling is the size of eQVzz/h, for the isotope's tabulated quadrupole moment Q (Stone, IAEA, INDC(NDS)-0833, 2021). A site's number counts its element's sites in the structure's order.", "We haven't compared a gradient at Ac with measurement, so the known error doesn't cover it.", "The gradients are those of the magnetic state, whose order, uneven filling of the orbitals or slight distortion can give a site a gradient or an asymmetry that the structure's symmetry forbids. Where it makes a site's atoms differ, the largest is given. An NQR line leaves out the hyperfine field of that order, which would split it.", "The values leave out spin–orbit coupling.", "The remaining notes are on the crystal's structure and ground state.", "In our tests on five chlorides and bromides, the gap in r²SCAN with a U was up to 1.5 eV too narrow. We have tested no fluoride, whose gap may be several eV too narrow.", "r²SCAN+U can choose the wrong magnetic order, or give one to a crystal that really has none."], "caution": "Some of these results are doubtful; see the notes after them.", "structure": {"cell": {"a": 7.639, "b": 8.313, "c": 10.417}, "sites": [["Cs", "4e", 0, 0.25, 0.5833], ["Co", "4c", 0.25, 0.25, 0.25], ["Ac", "4a", 0, 0, 0], ["F", "4e", 0, 0.25, 0.1634], ["F", "4e", 0, 0.25, 0.8761], ["F", "16j", 0.226, 0.0734, 0.3824]], "relaxed_in": "r²SCAN+U (U = 2.3 eV on Co)", "starting_structure": "a calculated one from the Alexandria database"}, "values": {"sites": {"Cs": {"Vzz_1e21_V_per_m2": 7.21, "asymmetry": 0.4, "isotope": "133Cs", "quadrupole_coupling_size_MHz": 0.598, "highest_NQR_line_MHz": 0.126}, "Co": {"Vzz_1e21_V_per_m2": -7.92, "asymmetry": 0.97, "Vzz_axis": "at 63° to its shortest bond (to F)", "isotope": "59Co", "quadrupole_coupling_size_MHz": 80.5, "highest_NQR_line_MHz": 15.5}, "Ac": {"Vzz_1e21_V_per_m2": 22.2, "asymmetry": 0.92}, "F1": {"Vzz_1e21_V_per_m2": -2.89, "asymmetry": 0.18}, "F2": {"Vzz_1e21_V_per_m2": 0.51, "asymmetry": 0.55}, "F3": {"Vzz_1e21_V_per_m2": 4.49, "asymmetry": 0.11}}}, "ground_state": {"method": "r²SCAN+U", "program": "dft", "energy_above_hull_meV_per_atom": 82, "magnetic_order": "antiferromagnetic"}, "notes_on_the_results": {"notes": ["By Löwdin's projections, Co's d orbitals hold 7.19 electrons, and dxy + dx²−y² − (dxz + dyz)/2 − dz² is −0.28, with z along the axis of Vzz. These counts move charge from anions to cations, so they compare only between sites with like neighbours, and to about 0.03 electron. A positive imbalance makes Vzz more positive, but uneven p orbitals, which aren't counted, often outweigh it.", "Where the asymmetry is near 1, Vzz's sign and axis say little.", "The remaining notes are on the crystal's structure and ground state.", "The electrons with a U may settle in several states, and this is the lowest that a search found in this cell."]}, "run_times": {"this_property": ["r²SCAN+U single point with electric field gradients (18 atoms, 5×5×5 k-mesh, spin-polarised): 37 s on 16 vCPUs (Intel Xeon).", "r²SCAN+U single point (18 atoms, 5×5×5 k-mesh, spin-polarised): 44 s on 16 vCPUs (Intel Xeon).", "Together these used 22 vCPU-minutes."]}}